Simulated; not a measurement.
{"formula": "FeSi2", "space_group": "Cmce", "property": "relaxed structure and ground state", "method": {"name": "optB88-vdW", "program": "VASP 6.6.1", "in_general": "The crystal is relaxed with density functional theory in VASP, a plane-wave PAW code, using optB88-vdW, a nonlocal van der Waals functional, with spin. DFT starts from a learned potential's guess (PET-MAD or PET-OMat) where that lies near the starting structure, and from the starting structure too where the guess goes far. A few collinear magnetic orders are tried wherever a moment survives, and the relaxation keeps the starting symmetry unless such an order lowers it. All this is at 0 K, for perfectly ordered crystals, without zero-point energy, spin–orbit coupling or a Hubbard U. VASP gives the energies, forces and stresses, and our own optimiser moves the atoms and the cell, with the stress corrected for the finite cutoff."}, "values": {"volume_Å3_per_atom": 12.6, "density_g_per_cm3": 4.92, "formation_energy_eV_per_atom": -0.334, "band_gap_eV": 0.59, "least_direct_gap_eV": 0.63, "magnetic_order": "none"}, "structure": {"cell": {"a": 9.93, "b": 7.774, "c": 7.837}, "sites": [["Fe", "8d", 0.2175, 0, 0], ["Fe", "8f", 0, 0.1938, 0.1882], ["Si", "16g", 0.1266, 0.0434, 0.7281], ["Si", "16g", 0.1278, 0.2269, 0.4515]], "relaxed_in": "optB88-vdW", "starting_structure": "a measured one from the Crystallography Open Database", "before_relaxation": {"space_group": "Cmce", "cell": {"a": 9.863, "b": 7.791, "c": 7.833}, "sites": [["Fe", "8d", 0.2146, 0, 0], ["Fe", "8f", 0, 0.1914, 0.1851], ["Si", "16g", 0.1273, 0.045, 0.7261], ["Si", "16g", 0.1282, 0.2254, 0.4488]]}}, "measured": ["Measured at an unlisted temperature: a = 9.863 Å, b = 7.791 Å and c = 7.833 Å (Dusausoy et al., Acta Crystallographica B 27, 1209, 1971; COD 2106045). The relaxed volume is 0.5% larger. In the measured cell, the relaxed fractional coordinates put every atom within 0.04 Å of its measured place."], "notes_on_the_results": {"notes": ["Relaxed FeSi₂: space group Cmce, 24 atoms in the primitive cell, 12.60 Å³ per atom, 4.92 g/cm³", "Neighbours: Fe1 has 8 Si at 2.33 to 2.39 Å. Fe2 has 8 Si (4 at 2.33, 2 at 2.42 and 2 at 2.44 Å) [distorted cube]. Si1 has 4 Fe at 2.33 to 2.42 Å and 5 Si at 2.47 to 2.59 Å. Si2 has 4 Fe (2 at 2.33, 1 at 2.37 and 1 at 2.44 Å) and 5 Si at 2.50 to 2.59 Å. The shortest Fe–Fe distance is 3.02 Å.", "Formation energy: −0.334 eV per atom, from ferromagnetic bcc Fe (space group Im-3m) and Si (space group Fd-3m).", "Magnetism: no moments survive from a start with parallel spins.", "Band gap (optB88-vdW): 0.59 eV, indirect, from the zone-boundary point k = (1, 0, 0) to a point near k = (0, 0, 0.25). The least direct gap is 0.63 eV, at the zone-boundary point k = (1, 0, 0). Here k is in the reciprocal axes of the conventional cell."]}, "run_times": {"this_calculation": ["VASP, optB88-vdW single point, 3 runs (24 atoms): from 1.9 min (60 k-points) to 2.7 min (16 k-points, spin-polarised, light settings) on 32 vCPUs (AMD EPYC), summing to 7.2 min.", "The learned potential PET-OMat, finite-difference Hessian to precondition DFT's relaxation (24 atoms): 10 s on 4 vCPUs (AMD EPYC).", "VASP, optB88-vdW relaxation (24 atoms, 36 k-points, 4 steps): 4.5 min on 32 vCPUs (Intel Xeon).", "VASP, optB88-vdW single point with band energies (24 atoms, 60 k-points, bands at 114 k-points): 7.1 min on 32 vCPUs (AMD EPYC).", "Together these used 10 vCPU-hours."]}}